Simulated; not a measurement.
{"formula": "BaO", "space_group": "Fm-3m", "property": "the elastic constants, and the bulk, shear and Young's moduli", "method": {"name": "small strains, starting from the crystal as relaxed in AM05", "program": "VASP 6.6.1", "run_in": "AM05", "as_run": ["VASP strained the relaxed crystal, in AM05."], "in_general": "The cell is strained slightly along each independent direction, its atoms are relaxed, and the elastic constants are read from the stresses, in the ground state's own method and magnetic order. The moduli are Hill's means for a dense polycrystal at 0 K. They say how a perfect crystal gives at first, and nothing of when it yields or breaks. Our DFT code, VASP or ABINIT gives the forces and stresses, and our own scripts fit the constants to them. Outside our DFT code they also relax the atoms, and they correct VASP's stress for its cutoff."}, "notes": ["VASP strained the relaxed crystal, in AM05."], "structure": {"cell": {"a": 5.513}, "sites": [["Ba", "4a", 0, 0, 0], ["O", "4b", 0.5, 0.5, 0.5]], "relaxed_in": "AM05", "starting_structure": "a measured one from the Crystallography Open Database"}, "values": {"bulk_modulus_in_GPa": 73, "shear_modulus_in_GPa": 37, "Young's_modulus_in_GPa": 94}, "notes_on_the_results": {"notes": ["Elastic constants in GPa (atoms relaxed under strains of about 1%): C₁₁ = 125, C₁₂ = 47.8, C₄₄ = 35.3.", "A polycrystal, by Hill's mean: bulk modulus 73.4 GPa, shear modulus 36.5 GPa, Young's modulus 93.9 GPa, Poisson's ratio 0.29."]}, "run_times": {"this_calculation": ["The learned potential PET-OMat, finite-difference Hessian to precondition DFT's relaxation, 2 runs (2 atoms): 1 s each on 4 vCPUs (AMD EPYC).", "VASP, AM05 relaxation in a fixed cell for the elastic constants, 2 runs (2 atoms, 432 k-points, 1 step): 12 to 13 s each on 16 vCPUs (AMD EPYC).", "Together these used 6.8 vCPU-minutes."]}}